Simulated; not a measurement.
{"formula": "La4Cu6MnS10", "space_group": "P-1", "property": "relaxed structure and ground state", "method": {"name": "vdW-DF2", "program": "VASP 6.6.1", "in_general": "The crystal is relaxed with density functional theory in VASP, a plane-wave PAW code, using vdW-DF2, a nonlocal van der Waals functional, with spin. DFT starts from a learned potential's guess (PET-MAD or PET-OMat) where that lies near the starting structure, and from the starting structure too where the guess goes far. A few collinear magnetic orders are tried wherever a moment survives, and the relaxation keeps the starting symmetry unless such an order lowers it. All this is at 0 K, for perfectly ordered crystals, without zero-point energy, spin–orbit coupling or a Hubbard U. VASP gives the energies, forces and stresses, and our own optimiser moves the atoms and the cell, with the stress corrected for the finite cutoff.", "caveats": ["This functional's exchange is a GGA's, which makes a magnetic insulator's gap far too narrow, or closes it. In our test rev-vdW-DF2 gave NiCl₂ 1.0 eV, where HSE06 gave 4.2."]}, "notes": ["This functional's exchange is a GGA's, which makes a magnetic insulator's gap far too narrow, or closes it. In our test rev-vdW-DF2 gave NiCl₂ 1.0 eV, where HSE06 gave 4.2."], "values": {"volume_Å3_per_atom": 21.73, "density_g_per_cm3": 4.77, "formation_energy_eV_per_atom": -1.307, "band_gap_eV": 0.97, "least_direct_gap_eV": 1.42, "magnetic_order": "ferromagnetic", "net_spin_moment_μB_per_formula_unit": 5.0, "largest_atomic_spin_moment_μB": 4.21}, "structure": {"cell": {"a": 6.881, "b": 7.59, "c": 9.118, "alpha": 83.86, "beta": 74.6, "gamma": 88.85}, "sites": [["La", "2i", 0.2192, 0.4273, 0.6689], ["La", "2i", 0.4382, 0.0895, 0.2573], ["Cu", "2i", 0.0706, 0.8533, 0.5735], ["Cu", "2i", 0.2107, 0.4305, 0.074], ["Cu", "2i", 0.3021, 0.7381, 0.1281], ["Mn", "1a", 0, 0, 0], ["S", "2i", 0.033, 0.9062, 0.2708], ["S", "2i", 0.1649, 0.3886, 0.3403], ["S", "2i", 0.1973, 0.6889, 0.906], ["S", "2i", 0.3539, 0.1986, 0.9274], ["S", "2i", 0.4166, 0.7689, 0.4969]], "relaxed_in": "vdW-DF2", "starting_structure": "a measured one from the Crystallography Open Database", "before_relaxation": {"space_group": "P-1", "cell": {"a": 6.608, "b": 7.325, "c": 8.784, "alpha": 83.46, "beta": 74.4, "gamma": 90}, "sites": [["La", "2i", 0.2226, 0.4264, 0.6741], ["La", "2i", 0.4391, 0.0902, 0.2543], ["Cu", "2i", 0.0617, 0.8378, 0.5549], ["Cu", "2i", 0.1653, 0.4006, 0.0739], ["Cu", "2i", 0.2822, 0.6996, 0.1607], ["Mn", "1a", 0, 0, 0], ["S", "2i", 0.028, 0.9134, 0.2838], ["S", "2i", 0.182, 0.4085, 0.3344], ["S", "2i", 0.1878, 0.6903, 0.9166], ["S", "2i", 0.3669, 0.199, 0.9267], ["S", "2i", 0.4161, 0.7692, 0.4976]]}}, "measured": ["Measured at an unlisted temperature: a = 6.608 Å, b = 7.325 Å, c = 8.784 Å, α = 83.46°, β = 74.40° and γ = 90.00° (Ijjaali et al., Journal of Solid State Chemistry 172, 127, 2003; COD 1531571). The relaxed volume is 12.2% larger. In the measured cell, the relaxed fractional coordinates put the farthest atom 0.37 Å from its measured place. One S atom's nearest neighbours in the measured crystal include Cu at 2.40 Å, and in the relaxed one those two lie 2.92 Å apart."], "notes_on_the_results": {"notes": ["Relaxed La₄Cu₆MnS₁₀: space group P-1, 21 atoms in the primitive cell, 21.73 Å³ per atom, 4.77 g/cm³", "Neighbours: La1 has 7 S at 2.98 to 3.16 Å and 2 Cu at 3.46 and 3.48 Å. La2 has 7 S at 2.95 to 3.23 Å and 3 Cu (1 at 3.28, 1 at 3.47 and 1 at 3.50 Å). Cu1 and Cu2 have 4 S (3 at 2.35 to 2.41 and 1 at 2.83 to 2.92 Å), 1 Cu at 2.56 to 2.77 Å and 2 La at 3.46 to 3.50 Å [CuS₄, with angles of 92 to 132°]. Cu3 has 4 S (1 at 2.33, 2 at 2.39 and 1 at 3.12 Å), 1 Cu at 2.56 Å, 1 Mn at 3.20 Å and 1 La at 3.28 Å [CuS₄, with angles of 93 to 126°; 2 more S at 3.68 to 3.75 Å]. Mn has 6 S (2 at 2.56, 2 at 2.78 and 2 at 2.80 Å) [MnS₆ octahedron, angles 86 to 94°]. S1 and S3 have 3 Cu (2 at 2.37 to 2.41 and 1 at 2.83 to 2.92 Å), 1 Mn at 2.56 to 2.80 Å and 2 La at 3.00 to 3.11 Å. S2 has 3 Cu (1 at 2.35, 1 at 2.40 and 1 at 3.12 Å, the nearest two 104° apart) and 3 La (1 at 2.95, 1 at 2.98 and 1 at 3.16 Å). S4 has 2 Cu at 2.33 and 2.36 Å (102° apart), 1 Mn at 2.78 Å and 3 La (1 at 3.01, 1 at 3.11 and 1 at 3.23 Å). S5 has 1 Cu at 2.39 Å and 4 La at 2.99 to 3.07 Å.", "Formation energy: −1.307 eV per atom, from double hcp La (space group P6_3/mmc), fcc Cu (space group Fm-3m), antiferromagnetic γ-Mn (space group I4/mmm, not its usual form) and orthorhombic S₈ (space group Fddd).", "Magnetism: undecided, since the lowest states are too close to rank with confidence. One has opposed spins and no net moment, and the results here are for another, which is ferromagnetic, with a net moment of 5.00 μB per formula unit (μ₀M = 0.128 T). The moments within atomic spheres, whose radii are about 0.4 of each atom's shortest bond and so grow with it, are Mn 4.21, S3 0.03 μB.", "No state is clearly lower than this one, of those found from eight collinear starts. On the structure relaxed from parallel spins, rougher runs with fewer k-points give the states these energies in meV per Mn, by the share of Mn–Mn pairs that are opposed: all at 6.88 Å, all at 7.59 Å and all at 9.12 Å, −9.6; all at 6.88 Å, none at 7.59 Å and all at 9.12 Å, −8.2; none at 6.88 Å, all at 7.59 Å and all at 9.12 Å, −6.6; none at 6.88 Å, none at 7.59 Å and all at 9.12 Å, −6.1; parallel, 0. With the full k-points, and relaxed only where that promised a gain, the best other state lies 8.1 meV per Mn lower. That is within these runs' error, and here parallel spins are shown. The gap depends on the order: in vdW-DF2 and on the same k-points, the other state, with opposed spins and no net moment, has a gap that is 0.26 eV wider. The list leaves out further states, from −5.4 up.", "Band gap (vdW-DF2): 0.97 eV, from the top of the valence bands at the zone-boundary point k = (0, 0, 0.5) in the majority spin to the bottom of the conduction bands at the zone-boundary point k = (0.5, 0, 0.5) in the other. The least direct gap within one spin is 1.42 eV, at the zone-boundary point k = (0, 0, 0.5). Here k is in the reciprocal axes of the conventional cell."]}, "run_times": {"this_calculation": ["The learned potential PET-OMat, first guess at the structure, which DFT may not use (21 atoms): 13 s on 4 vCPUs (AMD EPYC).", "VASP, vdW-DF2 single point, 18 runs (spin-polarised): from 2.3 min (21 atoms, 12 k-points, light settings) to 26 min (42 atoms, 24 k-points) on 32 vCPUs, summing to 2.8 h.", "The learned potential PET-OMat, finite-difference Hessian to precondition DFT's relaxation (21 atoms): 12 s on 4 vCPUs (Intel Xeon).", "VASP, vdW-DF2 relaxation (21 atoms, 12 k-points, spin-polarised, 10 steps): 68 min on 32 vCPUs (AMD EPYC).", "VASP, vdW-DF2 single point with band energies (21 atoms, 48 k-points, bands at 188 k-points, spin-polarised): 40 min on 32 vCPUs (Intel Xeon).", "Together these used 148 vCPU-hours."]}}